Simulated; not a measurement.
{"series": "on several surfaces: SiBr₄ binds at X–H and loses Br as HBr", "what_changes": "the surface", "about": "These values are gathered from the members' own records, and the series may have further members that aren't given here. A pair of members is compared in the methods that have both. The methods disagree on it if two put it in opposite orders, each by more than any stated margin, and it's otherwise too close to tell if one is within that margin. Signs are counted likewise. A percentage is null where the mean size is within the margin. Agreement between methods doesn't show that they're right.", "quantities": [{"quantity": "the barrier from the lowest earlier minimum on the surface to the saddle, in eV", "methods_and_checks": [{"for": ["Si(100)-(2×1), with one H on each dimer atom"], "about": "Plane-wave PAW DFT on slabs in VASP 6.6.1, with no zero-point terms. A learned potential proposed the structures, r²SCAN+rVV10 converged them, and any other method is a single point on those. This sort of step hasn't been checked against measurements. Where 17 of our saddles' energies from the gas were set against experiments, mostly for small molecules on silicon and metals, r²SCAN+rVV10 was off by 0.38 eV on average (70% of their mean size), and too low in 16. On the same structures the error was 0.30 eV (55%) in rev-vdW-DF2, 0.28 eV (51%) in RPBE. These checks, and any counts of repeated searches, are from calculations in our DFT code, another code. On our DFT code's structures for 81 cases, VASP's barriers and energies differed from that code's by a mean 0.016 eV in r²SCAN+rVV10 (1.4% of their mean size), by 0.009 eV or less in HSE06-D3(BJ) and RPBE (under 1%), and by 0.031 eV in rev-vdW-DF2 (3%). In the 38 quickest of 64 cases that were repeated whole, r²SCAN+rVV10's values differed by a median 0.013 eV (1%). But three of those searches ended with another path or site, and had values up to fourfold, or 1.5 eV, apart. RPBE has no dispersion term, so can put a state that dispersion binds, as it does a large adsorbed molecule, far too high. The methods' agreement is therefore also counted without it. A value “on a cluster” is a hybrid's on the slab, corrected to the named method on a cluster that is cut from it, and so isn't independent of that hybrid's."}, {"for": ["hydroxylated monoclinic HfO₂(-111), with 2.3 terminal OH and 2.3 bridging OH per nm²", "hydroxylated α-Al₂O₃(0001), with 15.3 bridging OH per nm²"], "about": "Plane-wave PAW DFT on slabs in VASP 6.6.1, with no zero-point terms. A learned potential proposed the structures, r²SCAN+rVV10 converged them, and any other method is a single point on those. This sort of step missed our check against measurements. Against 4 measured apparent activation energies, of silanes with silica's OH and of water with Al–CH₃, with zero-point terms added, r²SCAN+rVV10 was off by 0.27 eV on average (31% of their mean size), and too low in 2. On the same structures the error was 0.26 eV (30%) in HSE06-D3(BJ), 0.28 eV (33%) in rev-vdW-DF2, 0.48 eV (56%) in RPBE. Of 5 differences over 0.3 eV between those cases, r²SCAN+rVV10 had the right sign in 3, and was off by 0.45 eV (55%) on average. One reference was measured in supercritical CO₂, and one is our slope through two measured rates. No barrier of a metal precursor, or on a nitride, was checked. As a rough test of energies, one molecule's ligand exchanges in r²SCAN+rVV10 released this share of a whole cycle's measured heat, which includes the film's condensation: 72% for Al₂O₃. These checks, and any counts of repeated searches, are from calculations in our DFT code, another code. On our DFT code's structures for 81 cases, VASP's barriers and energies differed from that code's by a mean 0.016 eV in r²SCAN+rVV10 (1.4% of their mean size), by 0.009 eV or less in HSE06-D3(BJ) and RPBE (under 1%), and by 0.031 eV in rev-vdW-DF2 (3%). In the 38 quickest of 64 cases that were repeated whole, r²SCAN+rVV10's values differed by a median 0.013 eV (1%). But three of those searches ended with another path or site, and had values up to fourfold, or 1.5 eV, apart. RPBE has no dispersion term, so can put a state that dispersion binds, as it does a large adsorbed molecule, far too high. The methods' agreement is therefore also counted without it."}, {"for": ["β-Si₃N₄(0001) with 6.0 NH₂ and 6.0 NH per nm²"], "about": "Plane-wave PAW DFT on slabs in VASP 6.6.1, with no zero-point terms. A learned potential proposed the structures, r²SCAN+rVV10 converged them, and any other method is a single point on those. This sort of step missed our check against measurements. Against 4 measured apparent activation energies, of silanes with silica's OH and of water with Al–CH₃, with zero-point terms added, r²SCAN+rVV10 was off by 0.27 eV on average (31% of their mean size), and too low in 2. On the same structures the error was 0.26 eV (30%) in HSE06-D3(BJ), 0.28 eV (33%) in rev-vdW-DF2, 0.48 eV (56%) in RPBE. Of 5 differences over 0.3 eV between those cases, r²SCAN+rVV10 had the right sign in 3, and was off by 0.45 eV (55%) on average. One reference was measured in supercritical CO₂, and one is our slope through two measured rates. No barrier of a metal precursor, or on a nitride, was checked. As a rough test of energies, one molecule's ligand exchanges in r²SCAN+rVV10 released this share of a whole cycle's measured heat, which includes the film's condensation: 72% for Al₂O₃. These checks, and any counts of repeated searches, are from calculations in our DFT code, another code. On our DFT code's structures for 81 cases, VASP's barriers and energies differed from that code's by a mean 0.016 eV in r²SCAN+rVV10 (1.4% of their mean size), by 0.009 eV or less in HSE06-D3(BJ) and RPBE (under 1%), and by 0.031 eV in rev-vdW-DF2 (3%). In the 38 quickest of 64 cases that were repeated whole, r²SCAN+rVV10's values differed by a median 0.013 eV (1%). But three of those searches ended with another path or site, and had values up to fourfold, or 1.5 eV, apart. RPBE has no dispersion term, so can put a state that dispersion binds, as it does a large adsorbed molecule, far too high. The methods' agreement is therefore also counted without it. A value “on a cluster” is a hybrid's on the slab, corrected to the named method on a cluster that is cut from it, and so isn't independent of that hybrid's."}], "members": [{"member": "Si(100)-(2×1), with one H on each dimer atom", "r²SCAN+rVV10": 1.8, "HSE06-D3(BJ)": 1.71, "rev-vdW-DF2": 1.58, "RPBE": 2.29, "ωB97M-V on a cluster": 1.98}, {"member": "hydroxylated monoclinic HfO₂(-111), with 2.3 terminal OH and 2.3 bridging OH per nm²", "note": "Its value was withheld."}, {"member": "hydroxylated α-Al₂O₃(0001), with 15.3 bridging OH per nm²", "r²SCAN+rVV10": 1.01, "HSE06-D3(BJ)": 0.94, "rev-vdW-DF2": 0.91, "RPBE": 1.35}, {"member": "β-Si₃N₄(0001) with 6.0 NH₂ and 6.0 NH per nm²", "note": "Its own record lists a doubt.", "r²SCAN+rVV10": 0.34, "HSE06-D3(BJ)": 0.29, "rev-vdW-DF2": 0.32, "RPBE": 1.01, "ωB97M-V on a cluster": 0.31}], "agreement": {"margin": 0.03, "all methods but RPBE and ωB97M-V on a cluster": {"on_each_member's_sign": {"agree": 3, "disagree": 0}, "on_each_pair's_order": {"agree": 3, "disagree": 0}}, "all methods": {"on_each_member's_sign": {"agree": 3, "disagree": 0}, "on_each_pair's_order": {"agree": 3, "disagree": 0}}, "HSE06-D3(BJ) against r²SCAN+rVV10": {"on_each_member's_sign": {"agree": 3, "disagree": 0}, "on_each_pair's_order": {"agree": 3, "disagree": 0}, "mean_difference": -0.07, "mean_absolute_difference_as_percent_of_the_mean_size": 6.7, "mean_absolute_difference_in_changes_between_members_as_percent_of_their_mean_size": 2.7}, "rev-vdW-DF2 against r²SCAN+rVV10": {"on_each_member's_sign": {"agree": 3, "disagree": 0}, "on_each_pair's_order": {"agree": 3, "disagree": 0}, "mean_difference": -0.113, "mean_absolute_difference_as_percent_of_the_mean_size": 10.8, "mean_absolute_difference_in_changes_between_members_as_percent_of_their_mean_size": 13.7}, "RPBE against r²SCAN+rVV10": {"on_each_member's_sign": {"agree": 3, "disagree": 0}, "on_each_pair's_order": {"agree": 3, "disagree": 0}, "mean_difference": 0.5, "mean_absolute_difference_as_percent_of_the_mean_size": 47.6, "mean_absolute_difference_in_changes_between_members_as_percent_of_their_mean_size": 22.6}, "ωB97M-V on a cluster against r²SCAN+rVV10": {"on_each_member's_sign": {"agree": 2, "disagree": 0}, "on_each_pair's_order": {"agree": 1, "disagree": 0}, "mean_difference": 0.075, "mean_absolute_difference_as_percent_of_the_mean_size": 9.8, "mean_absolute_difference_in_changes_between_members_as_percent_of_their_mean_size": 14.4}}}, {"quantity": "the largest rise on the whole way from the reactants to the products, any desorption included, in eV", "methods_and_checks": [{"for": ["Si(100)-(2×1), with one H on each dimer atom"], "about": "Plane-wave PAW DFT on slabs in VASP 6.6.1, with no zero-point terms. A learned potential proposed the structures, r²SCAN+rVV10 converged them, and any other method is a single point on those. This sort of step hasn't been checked against measurements. Where 17 of our saddles' energies from the gas were set against experiments, mostly for small molecules on silicon and metals, r²SCAN+rVV10 was off by 0.38 eV on average (70% of their mean size), and too low in 16. On the same structures the error was 0.30 eV (55%) in rev-vdW-DF2, 0.28 eV (51%) in RPBE. These checks, and any counts of repeated searches, are from calculations in our DFT code, another code. On our DFT code's structures for 81 cases, VASP's barriers and energies differed from that code's by a mean 0.016 eV in r²SCAN+rVV10 (1.4% of their mean size), by 0.009 eV or less in HSE06-D3(BJ) and RPBE (under 1%), and by 0.031 eV in rev-vdW-DF2 (3%). In the 38 quickest of 64 cases that were repeated whole, r²SCAN+rVV10's values differed by a median 0.013 eV (1%). But three of those searches ended with another path or site, and had values up to fourfold, or 1.5 eV, apart. RPBE has no dispersion term, so can put a state that dispersion binds, as it does a large adsorbed molecule, far too high. The methods' agreement is therefore also counted without it. A value “on a cluster” is a hybrid's on the slab, corrected to the named method on a cluster that is cut from it, and so isn't independent of that hybrid's."}, {"for": ["hydroxylated monoclinic HfO₂(-111), with 2.3 terminal OH and 2.3 bridging OH per nm²", "hydroxylated α-Al₂O₃(0001), with 15.3 bridging OH per nm²"], "about": "Plane-wave PAW DFT on slabs in VASP 6.6.1, with no zero-point terms. A learned potential proposed the structures, r²SCAN+rVV10 converged them, and any other method is a single point on those. This sort of step missed our check against measurements. Against 4 measured apparent activation energies, of silanes with silica's OH and of water with Al–CH₃, with zero-point terms added, r²SCAN+rVV10 was off by 0.27 eV on average (31% of their mean size), and too low in 2. On the same structures the error was 0.26 eV (30%) in HSE06-D3(BJ), 0.28 eV (33%) in rev-vdW-DF2, 0.48 eV (56%) in RPBE. Of 5 differences over 0.3 eV between those cases, r²SCAN+rVV10 had the right sign in 3, and was off by 0.45 eV (55%) on average. One reference was measured in supercritical CO₂, and one is our slope through two measured rates. No barrier of a metal precursor, or on a nitride, was checked. As a rough test of energies, one molecule's ligand exchanges in r²SCAN+rVV10 released this share of a whole cycle's measured heat, which includes the film's condensation: 72% for Al₂O₃. These checks, and any counts of repeated searches, are from calculations in our DFT code, another code. On our DFT code's structures for 81 cases, VASP's barriers and energies differed from that code's by a mean 0.016 eV in r²SCAN+rVV10 (1.4% of their mean size), by 0.009 eV or less in HSE06-D3(BJ) and RPBE (under 1%), and by 0.031 eV in rev-vdW-DF2 (3%). In the 38 quickest of 64 cases that were repeated whole, r²SCAN+rVV10's values differed by a median 0.013 eV (1%). But three of those searches ended with another path or site, and had values up to fourfold, or 1.5 eV, apart. RPBE has no dispersion term, so can put a state that dispersion binds, as it does a large adsorbed molecule, far too high. The methods' agreement is therefore also counted without it."}, {"for": ["β-Si₃N₄(0001) with 6.0 NH₂ and 6.0 NH per nm²"], "about": "Plane-wave PAW DFT on slabs in VASP 6.6.1, with no zero-point terms. A learned potential proposed the structures, r²SCAN+rVV10 converged them, and any other method is a single point on those. This sort of step missed our check against measurements. Against 4 measured apparent activation energies, of silanes with silica's OH and of water with Al–CH₃, with zero-point terms added, r²SCAN+rVV10 was off by 0.27 eV on average (31% of their mean size), and too low in 2. On the same structures the error was 0.26 eV (30%) in HSE06-D3(BJ), 0.28 eV (33%) in rev-vdW-DF2, 0.48 eV (56%) in RPBE. Of 5 differences over 0.3 eV between those cases, r²SCAN+rVV10 had the right sign in 3, and was off by 0.45 eV (55%) on average. One reference was measured in supercritical CO₂, and one is our slope through two measured rates. No barrier of a metal precursor, or on a nitride, was checked. As a rough test of energies, one molecule's ligand exchanges in r²SCAN+rVV10 released this share of a whole cycle's measured heat, which includes the film's condensation: 72% for Al₂O₃. These checks, and any counts of repeated searches, are from calculations in our DFT code, another code. On our DFT code's structures for 81 cases, VASP's barriers and energies differed from that code's by a mean 0.016 eV in r²SCAN+rVV10 (1.4% of their mean size), by 0.009 eV or less in HSE06-D3(BJ) and RPBE (under 1%), and by 0.031 eV in rev-vdW-DF2 (3%). In the 38 quickest of 64 cases that were repeated whole, r²SCAN+rVV10's values differed by a median 0.013 eV (1%). But three of those searches ended with another path or site, and had values up to fourfold, or 1.5 eV, apart. RPBE has no dispersion term, so can put a state that dispersion binds, as it does a large adsorbed molecule, far too high. The methods' agreement is therefore also counted without it. A value “on a cluster” is a hybrid's on the slab, corrected to the named method on a cluster that is cut from it, and so isn't independent of that hybrid's."}], "members": [{"member": "Si(100)-(2×1), with one H on each dimer atom", "r²SCAN+rVV10": 1.8, "HSE06-D3(BJ)": 1.71, "rev-vdW-DF2": 1.58, "RPBE": 2.62, "ωB97M-V on a cluster": 1.98}, {"member": "hydroxylated monoclinic HfO₂(-111), with 2.3 terminal OH and 2.3 bridging OH per nm²", "note": "Its value was withheld."}, {"member": "hydroxylated α-Al₂O₃(0001), with 15.3 bridging OH per nm²", "r²SCAN+rVV10": 1.01, "HSE06-D3(BJ)": 0.94, "rev-vdW-DF2": 0.91, "RPBE": 1.59}, {"member": "β-Si₃N₄(0001) with 6.0 NH₂ and 6.0 NH per nm²", "note": "Its own record lists a doubt.", "r²SCAN+rVV10": 0.34, "HSE06-D3(BJ)": 0.29, "rev-vdW-DF2": 0.32, "RPBE": 1.29, "ωB97M-V on a cluster": 0.31}], "agreement": {"margin": 0.03, "all methods but RPBE and ωB97M-V on a cluster": {"on_each_member's_sign": {"agree": 3, "disagree": 0}, "on_each_pair's_order": {"agree": 3, "disagree": 0}}, "all methods": {"on_each_member's_sign": {"agree": 3, "disagree": 0}, "on_each_pair's_order": {"agree": 3, "disagree": 0}}, "HSE06-D3(BJ) against r²SCAN+rVV10": {"on_each_member's_sign": {"agree": 3, "disagree": 0}, "on_each_pair's_order": {"agree": 3, "disagree": 0}, "mean_difference": -0.07, "mean_absolute_difference_as_percent_of_the_mean_size": 6.7, "mean_absolute_difference_in_changes_between_members_as_percent_of_their_mean_size": 2.7}, "rev-vdW-DF2 against r²SCAN+rVV10": {"on_each_member's_sign": {"agree": 3, "disagree": 0}, "on_each_pair's_order": {"agree": 3, "disagree": 0}, "mean_difference": -0.113, "mean_absolute_difference_as_percent_of_the_mean_size": 10.8, "mean_absolute_difference_in_changes_between_members_as_percent_of_their_mean_size": 13.7}, "RPBE against r²SCAN+rVV10": {"on_each_member's_sign": {"agree": 3, "disagree": 0}, "on_each_pair's_order": {"agree": 3, "disagree": 0}, "mean_difference": 0.783, "mean_absolute_difference_as_percent_of_the_mean_size": 74.6, "mean_absolute_difference_in_changes_between_members_as_percent_of_their_mean_size": 25.3}, "ωB97M-V on a cluster against r²SCAN+rVV10": {"on_each_member's_sign": {"agree": 2, "disagree": 0}, "on_each_pair's_order": {"agree": 1, "disagree": 0}, "mean_difference": 0.075, "mean_absolute_difference_as_percent_of_the_mean_size": 9.8, "mean_absolute_difference_in_changes_between_members_as_percent_of_their_mean_size": 14.4}}}, {"quantity": "the saddle's energy from the gas, in eV", "methods_and_checks": [{"for": ["Si(100)-(2×1), with one H on each dimer atom"], "about": "Plane-wave PAW DFT on slabs in VASP 6.6.1, with no zero-point terms. A learned potential proposed the structures, r²SCAN+rVV10 converged them, and any other method is a single point on those. This sort of step hasn't been checked against measurements. Where 17 of our saddles' energies from the gas were set against experiments, mostly for small molecules on silicon and metals, r²SCAN+rVV10 was off by 0.38 eV on average (70% of their mean size), and too low in 16. On the same structures the error was 0.30 eV (55%) in rev-vdW-DF2, 0.28 eV (51%) in RPBE. These checks, and any counts of repeated searches, are from calculations in our DFT code, another code. On our DFT code's structures for 81 cases, VASP's barriers and energies differed from that code's by a mean 0.016 eV in r²SCAN+rVV10 (1.4% of their mean size), by 0.009 eV or less in HSE06-D3(BJ) and RPBE (under 1%), and by 0.031 eV in rev-vdW-DF2 (3%). In the 38 quickest of 64 cases that were repeated whole, r²SCAN+rVV10's values differed by a median 0.013 eV (1%). But three of those searches ended with another path or site, and had values up to fourfold, or 1.5 eV, apart. RPBE has no dispersion term, so can put a state that dispersion binds, as it does a large adsorbed molecule, far too high. The methods' agreement is therefore also counted without it. A value “on a cluster” is a hybrid's on the slab, corrected to the named method on a cluster that is cut from it, and so isn't independent of that hybrid's."}, {"for": ["hydroxylated monoclinic HfO₂(-111), with 2.3 terminal OH and 2.3 bridging OH per nm²", "hydroxylated α-Al₂O₃(0001), with 15.3 bridging OH per nm²"], "about": "Plane-wave PAW DFT on slabs in VASP 6.6.1, with no zero-point terms. A learned potential proposed the structures, r²SCAN+rVV10 converged them, and any other method is a single point on those. This sort of step missed our check against measurements. Against 4 measured apparent activation energies, of silanes with silica's OH and of water with Al–CH₃, with zero-point terms added, r²SCAN+rVV10 was off by 0.27 eV on average (31% of their mean size), and too low in 2. On the same structures the error was 0.26 eV (30%) in HSE06-D3(BJ), 0.28 eV (33%) in rev-vdW-DF2, 0.48 eV (56%) in RPBE. Of 5 differences over 0.3 eV between those cases, r²SCAN+rVV10 had the right sign in 3, and was off by 0.45 eV (55%) on average. One reference was measured in supercritical CO₂, and one is our slope through two measured rates. No barrier of a metal precursor, or on a nitride, was checked. As a rough test of energies, one molecule's ligand exchanges in r²SCAN+rVV10 released this share of a whole cycle's measured heat, which includes the film's condensation: 72% for Al₂O₃. These checks, and any counts of repeated searches, are from calculations in our DFT code, another code. On our DFT code's structures for 81 cases, VASP's barriers and energies differed from that code's by a mean 0.016 eV in r²SCAN+rVV10 (1.4% of their mean size), by 0.009 eV or less in HSE06-D3(BJ) and RPBE (under 1%), and by 0.031 eV in rev-vdW-DF2 (3%). In the 38 quickest of 64 cases that were repeated whole, r²SCAN+rVV10's values differed by a median 0.013 eV (1%). But three of those searches ended with another path or site, and had values up to fourfold, or 1.5 eV, apart. RPBE has no dispersion term, so can put a state that dispersion binds, as it does a large adsorbed molecule, far too high. The methods' agreement is therefore also counted without it."}, {"for": ["β-Si₃N₄(0001) with 6.0 NH₂ and 6.0 NH per nm²"], "about": "Plane-wave PAW DFT on slabs in VASP 6.6.1, with no zero-point terms. A learned potential proposed the structures, r²SCAN+rVV10 converged them, and any other method is a single point on those. This sort of step missed our check against measurements. Against 4 measured apparent activation energies, of silanes with silica's OH and of water with Al–CH₃, with zero-point terms added, r²SCAN+rVV10 was off by 0.27 eV on average (31% of their mean size), and too low in 2. On the same structures the error was 0.26 eV (30%) in HSE06-D3(BJ), 0.28 eV (33%) in rev-vdW-DF2, 0.48 eV (56%) in RPBE. Of 5 differences over 0.3 eV between those cases, r²SCAN+rVV10 had the right sign in 3, and was off by 0.45 eV (55%) on average. One reference was measured in supercritical CO₂, and one is our slope through two measured rates. No barrier of a metal precursor, or on a nitride, was checked. As a rough test of energies, one molecule's ligand exchanges in r²SCAN+rVV10 released this share of a whole cycle's measured heat, which includes the film's condensation: 72% for Al₂O₃. These checks, and any counts of repeated searches, are from calculations in our DFT code, another code. On our DFT code's structures for 81 cases, VASP's barriers and energies differed from that code's by a mean 0.016 eV in r²SCAN+rVV10 (1.4% of their mean size), by 0.009 eV or less in HSE06-D3(BJ) and RPBE (under 1%), and by 0.031 eV in rev-vdW-DF2 (3%). In the 38 quickest of 64 cases that were repeated whole, r²SCAN+rVV10's values differed by a median 0.013 eV (1%). But three of those searches ended with another path or site, and had values up to fourfold, or 1.5 eV, apart. RPBE has no dispersion term, so can put a state that dispersion binds, as it does a large adsorbed molecule, far too high. The methods' agreement is therefore also counted without it. A value “on a cluster” is a hybrid's on the slab, corrected to the named method on a cluster that is cut from it, and so isn't independent of that hybrid's."}], "members": [{"member": "Si(100)-(2×1), with one H on each dimer atom", "r²SCAN+rVV10": 1.43, "HSE06-D3(BJ)": 1.12, "rev-vdW-DF2": 1.17, "RPBE": 2.62, "ωB97M-V on a cluster": 1.43}, {"member": "hydroxylated monoclinic HfO₂(-111), with 2.3 terminal OH and 2.3 bridging OH per nm²", "note": "Its value was withheld."}, {"member": "hydroxylated α-Al₂O₃(0001), with 15.3 bridging OH per nm²", "r²SCAN+rVV10": 0.49, "HSE06-D3(BJ)": 0.23, "rev-vdW-DF2": 0.42, "RPBE": 1.59}, {"member": "β-Si₃N₄(0001) with 6.0 NH₂ and 6.0 NH per nm²", "note": "Its own record lists a doubt.", "r²SCAN+rVV10": -0.11, "HSE06-D3(BJ)": -0.29, "rev-vdW-DF2": -0.08, "RPBE": 1.29, "ωB97M-V on a cluster": -0.24}], "agreement": {"margin": 0.03, "all methods but RPBE and ωB97M-V on a cluster": {"on_each_member's_sign": {"agree": 3, "disagree": 0}, "on_each_pair's_order": {"agree": 3, "disagree": 0}}, "all methods": {"on_each_member's_sign": {"agree": 2, "disagree": 1}, "on_each_pair's_order": {"agree": 3, "disagree": 0}}, "HSE06-D3(BJ) against r²SCAN+rVV10": {"on_each_member's_sign": {"agree": 3, "disagree": 0}, "on_each_pair's_order": {"agree": 3, "disagree": 0}, "mean_difference": -0.25, "mean_absolute_difference_as_percent_of_the_mean_size": 36.9, "mean_absolute_difference_in_changes_between_members_as_percent_of_their_mean_size": 8.4}, "rev-vdW-DF2 against r²SCAN+rVV10": {"on_each_member's_sign": {"agree": 3, "disagree": 0}, "on_each_pair's_order": {"agree": 3, "disagree": 0}, "mean_difference": -0.1, "mean_absolute_difference_as_percent_of_the_mean_size": 17.7, "mean_absolute_difference_in_changes_between_members_as_percent_of_their_mean_size": 18.8}, "RPBE against r²SCAN+rVV10": {"on_each_member's_sign": {"agree": 2, "disagree": 1}, "on_each_pair's_order": {"agree": 3, "disagree": 0}, "mean_difference": 1.23, "mean_absolute_difference_as_percent_of_the_mean_size": 181.8, "mean_absolute_difference_in_changes_between_members_as_percent_of_their_mean_size": 19.5}, "ωB97M-V on a cluster against r²SCAN+rVV10": {"on_each_member's_sign": {"agree": 2, "disagree": 0}, "on_each_pair's_order": {"agree": 1, "disagree": 0}, "mean_difference": -0.065, "mean_absolute_difference_as_percent_of_the_mean_size": 8.4, "mean_absolute_difference_in_changes_between_members_as_percent_of_their_mean_size": 8.4}}}, {"quantity": "the adsorption energy, in eV", "methods_and_checks": [{"for": ["Si(100)-(2×1), with one H on each dimer atom"], "about": "Plane-wave PAW DFT on slabs in VASP 6.6.1, with no zero-point terms. A learned potential proposed the structures, r²SCAN+rVV10 converged them, and any other method is a single point on those. This sort of step hasn't been checked against measurements. Where 17 of our saddles' energies from the gas were set against experiments, mostly for small molecules on silicon and metals, r²SCAN+rVV10 was off by 0.38 eV on average (70% of their mean size), and too low in 16. On the same structures the error was 0.30 eV (55%) in rev-vdW-DF2, 0.28 eV (51%) in RPBE. These checks, and any counts of repeated searches, are from calculations in our DFT code, another code. On our DFT code's structures for 81 cases, VASP's barriers and energies differed from that code's by a mean 0.016 eV in r²SCAN+rVV10 (1.4% of their mean size), by 0.009 eV or less in HSE06-D3(BJ) and RPBE (under 1%), and by 0.031 eV in rev-vdW-DF2 (3%). In the 38 quickest of 64 cases that were repeated whole, r²SCAN+rVV10's values differed by a median 0.013 eV (1%). But three of those searches ended with another path or site, and had values up to fourfold, or 1.5 eV, apart. RPBE has no dispersion term, so can put a state that dispersion binds, as it does a large adsorbed molecule, far too high. The methods' agreement is therefore also counted without it. A value “on a cluster” is a hybrid's on the slab, corrected to the named method on a cluster that is cut from it, and so isn't independent of that hybrid's."}, {"for": ["hydroxylated monoclinic HfO₂(-111), with 2.3 terminal OH and 2.3 bridging OH per nm²", "hydroxylated α-Al₂O₃(0001), with 15.3 bridging OH per nm²"], "about": "Plane-wave PAW DFT on slabs in VASP 6.6.1, with no zero-point terms. A learned potential proposed the structures, r²SCAN+rVV10 converged them, and any other method is a single point on those. This sort of step missed our check against measurements. Against 4 measured apparent activation energies, of silanes with silica's OH and of water with Al–CH₃, with zero-point terms added, r²SCAN+rVV10 was off by 0.27 eV on average (31% of their mean size), and too low in 2. On the same structures the error was 0.26 eV (30%) in HSE06-D3(BJ), 0.28 eV (33%) in rev-vdW-DF2, 0.48 eV (56%) in RPBE. Of 5 differences over 0.3 eV between those cases, r²SCAN+rVV10 had the right sign in 3, and was off by 0.45 eV (55%) on average. One reference was measured in supercritical CO₂, and one is our slope through two measured rates. No barrier of a metal precursor, or on a nitride, was checked. As a rough test of energies, one molecule's ligand exchanges in r²SCAN+rVV10 released this share of a whole cycle's measured heat, which includes the film's condensation: 72% for Al₂O₃. These checks, and any counts of repeated searches, are from calculations in our DFT code, another code. On our DFT code's structures for 81 cases, VASP's barriers and energies differed from that code's by a mean 0.016 eV in r²SCAN+rVV10 (1.4% of their mean size), by 0.009 eV or less in HSE06-D3(BJ) and RPBE (under 1%), and by 0.031 eV in rev-vdW-DF2 (3%). In the 38 quickest of 64 cases that were repeated whole, r²SCAN+rVV10's values differed by a median 0.013 eV (1%). But three of those searches ended with another path or site, and had values up to fourfold, or 1.5 eV, apart. RPBE has no dispersion term, so can put a state that dispersion binds, as it does a large adsorbed molecule, far too high. The methods' agreement is therefore also counted without it."}, {"for": ["β-Si₃N₄(0001) with 6.0 NH₂ and 6.0 NH per nm²"], "about": "Plane-wave PAW DFT on slabs in VASP 6.6.1, with no zero-point terms. A learned potential proposed the structures, r²SCAN+rVV10 converged them, and any other method is a single point on those. This sort of step missed our check against measurements. Against 4 measured apparent activation energies, of silanes with silica's OH and of water with Al–CH₃, with zero-point terms added, r²SCAN+rVV10 was off by 0.27 eV on average (31% of their mean size), and too low in 2. On the same structures the error was 0.26 eV (30%) in HSE06-D3(BJ), 0.28 eV (33%) in rev-vdW-DF2, 0.48 eV (56%) in RPBE. Of 5 differences over 0.3 eV between those cases, r²SCAN+rVV10 had the right sign in 3, and was off by 0.45 eV (55%) on average. One reference was measured in supercritical CO₂, and one is our slope through two measured rates. No barrier of a metal precursor, or on a nitride, was checked. As a rough test of energies, one molecule's ligand exchanges in r²SCAN+rVV10 released this share of a whole cycle's measured heat, which includes the film's condensation: 72% for Al₂O₃. These checks, and any counts of repeated searches, are from calculations in our DFT code, another code. On our DFT code's structures for 81 cases, VASP's barriers and energies differed from that code's by a mean 0.016 eV in r²SCAN+rVV10 (1.4% of their mean size), by 0.009 eV or less in HSE06-D3(BJ) and RPBE (under 1%), and by 0.031 eV in rev-vdW-DF2 (3%). In the 38 quickest of 64 cases that were repeated whole, r²SCAN+rVV10's values differed by a median 0.013 eV (1%). But three of those searches ended with another path or site, and had values up to fourfold, or 1.5 eV, apart. RPBE has no dispersion term, so can put a state that dispersion binds, as it does a large adsorbed molecule, far too high. The methods' agreement is therefore also counted without it. A value “on a cluster” is a hybrid's on the slab, corrected to the named method on a cluster that is cut from it, and so isn't independent of that hybrid's."}], "members": [{"member": "Si(100)-(2×1), with one H on each dimer atom", "r²SCAN+rVV10": -0.37, "HSE06-D3(BJ)": -0.59, "rev-vdW-DF2": -0.41, "RPBE": 0.33, "ωB97M-V on a cluster": -0.54}, {"member": "hydroxylated monoclinic HfO₂(-111), with 2.3 terminal OH and 2.3 bridging OH per nm²", "note": "Its own record lists a doubt.", "r²SCAN+rVV10": -1.69, "HSE06-D3(BJ)": -2.05, "rev-vdW-DF2": -1.35, "RPBE": 0.75}, {"member": "hydroxylated α-Al₂O₃(0001), with 15.3 bridging OH per nm²", "r²SCAN+rVV10": -0.52, "HSE06-D3(BJ)": -0.72, "rev-vdW-DF2": -0.49, "RPBE": 0.25}, {"member": "β-Si₃N₄(0001) with 6.0 NH₂ and 6.0 NH per nm²", "note": "Its own record lists a doubt.", "r²SCAN+rVV10": -0.44, "HSE06-D3(BJ)": -0.58, "rev-vdW-DF2": -0.4, "RPBE": 0.27, "ωB97M-V on a cluster": -0.56}], "agreement": {"margin": 0.03, "all methods but RPBE and ωB97M-V on a cluster": {"on_each_member's_sign": {"agree": 4, "disagree": 0}, "on_each_pair's_order": {"agree": 5, "disagree": 0, "too_close_to_tell": 1}}, "all methods": {"on_each_member's_sign": {"agree": 0, "disagree": 4}, "on_each_pair's_order": {"agree": 1, "disagree": 3, "too_close_to_tell": 2}}, "HSE06-D3(BJ) against r²SCAN+rVV10": {"on_each_member's_sign": {"agree": 4, "disagree": 0}, "on_each_pair's_order": {"agree": 5, "disagree": 0, "too_close_to_tell": 1}, "mean_difference": -0.23, "mean_absolute_difference_as_percent_of_the_mean_size": 30.5, "mean_absolute_difference_in_changes_between_members_as_percent_of_their_mean_size": 16.8}, "rev-vdW-DF2 against r²SCAN+rVV10": {"on_each_member's_sign": {"agree": 4, "disagree": 0}, "on_each_pair's_order": {"agree": 5, "disagree": 0, "too_close_to_tell": 1}, "mean_difference": 0.0925, "mean_absolute_difference_as_percent_of_the_mean_size": 14.9, "mean_absolute_difference_in_changes_between_members_as_percent_of_their_mean_size": 28.5}, "RPBE against r²SCAN+rVV10": {"on_each_member's_sign": {"agree": 0, "disagree": 4}, "on_each_pair's_order": {"agree": 2, "disagree": 3, "too_close_to_tell": 1}, "mean_difference": 1.16, "mean_absolute_difference_as_percent_of_the_mean_size": 153.0, "mean_absolute_difference_in_changes_between_members_as_percent_of_their_mean_size": 130.7}, "ωB97M-V on a cluster against r²SCAN+rVV10": {"on_each_member's_sign": {"agree": 2, "disagree": 0}, "on_each_pair's_order": {"agree": 0, "disagree": 0, "too_close_to_tell": 1}, "mean_difference": -0.145, "mean_absolute_difference_as_percent_of_the_mean_size": 35.8, "mean_absolute_difference_in_changes_between_members_as_percent_of_their_mean_size": 71.4}}}, {"quantity": "the reaction energy, in eV", "methods_and_checks": [{"for": ["Si(100)-(2×1), with one H on each dimer atom"], "about": "Plane-wave PAW DFT on slabs in VASP 6.6.1, with no zero-point terms. A learned potential proposed the structures, r²SCAN+rVV10 converged them, and any other method is a single point on those. This sort of step hasn't been checked against measurements. Where 17 of our saddles' energies from the gas were set against experiments, mostly for small molecules on silicon and metals, r²SCAN+rVV10 was off by 0.38 eV on average (70% of their mean size), and too low in 16. On the same structures the error was 0.30 eV (55%) in rev-vdW-DF2, 0.28 eV (51%) in RPBE. These checks, and any counts of repeated searches, are from calculations in our DFT code, another code. On our DFT code's structures for 81 cases, VASP's barriers and energies differed from that code's by a mean 0.016 eV in r²SCAN+rVV10 (1.4% of their mean size), by 0.009 eV or less in HSE06-D3(BJ) and RPBE (under 1%), and by 0.031 eV in rev-vdW-DF2 (3%). In the 38 quickest of 64 cases that were repeated whole, r²SCAN+rVV10's values differed by a median 0.013 eV (1%). But three of those searches ended with another path or site, and had values up to fourfold, or 1.5 eV, apart. RPBE has no dispersion term, so can put a state that dispersion binds, as it does a large adsorbed molecule, far too high. The methods' agreement is therefore also counted without it. A value “on a cluster” is a hybrid's on the slab, corrected to the named method on a cluster that is cut from it, and so isn't independent of that hybrid's."}, {"for": ["hydroxylated monoclinic HfO₂(-111), with 2.3 terminal OH and 2.3 bridging OH per nm²", "hydroxylated α-Al₂O₃(0001), with 15.3 bridging OH per nm²"], "about": "Plane-wave PAW DFT on slabs in VASP 6.6.1, with no zero-point terms. A learned potential proposed the structures, r²SCAN+rVV10 converged them, and any other method is a single point on those. This sort of step missed our check against measurements. Against 4 measured apparent activation energies, of silanes with silica's OH and of water with Al–CH₃, with zero-point terms added, r²SCAN+rVV10 was off by 0.27 eV on average (31% of their mean size), and too low in 2. On the same structures the error was 0.26 eV (30%) in HSE06-D3(BJ), 0.28 eV (33%) in rev-vdW-DF2, 0.48 eV (56%) in RPBE. Of 5 differences over 0.3 eV between those cases, r²SCAN+rVV10 had the right sign in 3, and was off by 0.45 eV (55%) on average. One reference was measured in supercritical CO₂, and one is our slope through two measured rates. No barrier of a metal precursor, or on a nitride, was checked. As a rough test of energies, one molecule's ligand exchanges in r²SCAN+rVV10 released this share of a whole cycle's measured heat, which includes the film's condensation: 72% for Al₂O₃. These checks, and any counts of repeated searches, are from calculations in our DFT code, another code. On our DFT code's structures for 81 cases, VASP's barriers and energies differed from that code's by a mean 0.016 eV in r²SCAN+rVV10 (1.4% of their mean size), by 0.009 eV or less in HSE06-D3(BJ) and RPBE (under 1%), and by 0.031 eV in rev-vdW-DF2 (3%). In the 38 quickest of 64 cases that were repeated whole, r²SCAN+rVV10's values differed by a median 0.013 eV (1%). But three of those searches ended with another path or site, and had values up to fourfold, or 1.5 eV, apart. RPBE has no dispersion term, so can put a state that dispersion binds, as it does a large adsorbed molecule, far too high. The methods' agreement is therefore also counted without it."}, {"for": ["β-Si₃N₄(0001) with 6.0 NH₂ and 6.0 NH per nm²"], "about": "Plane-wave PAW DFT on slabs in VASP 6.6.1, with no zero-point terms. A learned potential proposed the structures, r²SCAN+rVV10 converged them, and any other method is a single point on those. This sort of step missed our check against measurements. Against 4 measured apparent activation energies, of silanes with silica's OH and of water with Al–CH₃, with zero-point terms added, r²SCAN+rVV10 was off by 0.27 eV on average (31% of their mean size), and too low in 2. On the same structures the error was 0.26 eV (30%) in HSE06-D3(BJ), 0.28 eV (33%) in rev-vdW-DF2, 0.48 eV (56%) in RPBE. Of 5 differences over 0.3 eV between those cases, r²SCAN+rVV10 had the right sign in 3, and was off by 0.45 eV (55%) on average. One reference was measured in supercritical CO₂, and one is our slope through two measured rates. No barrier of a metal precursor, or on a nitride, was checked. As a rough test of energies, one molecule's ligand exchanges in r²SCAN+rVV10 released this share of a whole cycle's measured heat, which includes the film's condensation: 72% for Al₂O₃. These checks, and any counts of repeated searches, are from calculations in our DFT code, another code. On our DFT code's structures for 81 cases, VASP's barriers and energies differed from that code's by a mean 0.016 eV in r²SCAN+rVV10 (1.4% of their mean size), by 0.009 eV or less in HSE06-D3(BJ) and RPBE (under 1%), and by 0.031 eV in rev-vdW-DF2 (3%). In the 38 quickest of 64 cases that were repeated whole, r²SCAN+rVV10's values differed by a median 0.013 eV (1%). But three of those searches ended with another path or site, and had values up to fourfold, or 1.5 eV, apart. RPBE has no dispersion term, so can put a state that dispersion binds, as it does a large adsorbed molecule, far too high. The methods' agreement is therefore also counted without it. A value “on a cluster” is a hybrid's on the slab, corrected to the named method on a cluster that is cut from it, and so isn't independent of that hybrid's."}], "members": [{"member": "Si(100)-(2×1), with one H on each dimer atom", "r²SCAN+rVV10": 0.31, "HSE06-D3(BJ)": -0.01, "rev-vdW-DF2": 0.18, "RPBE": 0.82, "ωB97M-V on a cluster": 0.16}, {"member": "hydroxylated monoclinic HfO₂(-111), with 2.3 terminal OH and 2.3 bridging OH per nm²", "note": "Its own record lists a doubt.", "r²SCAN+rVV10": -1.33, "HSE06-D3(BJ)": -1.64, "rev-vdW-DF2": -1.11, "RPBE": 0.08}, {"member": "hydroxylated α-Al₂O₃(0001), with 15.3 bridging OH per nm²", "r²SCAN+rVV10": -0.5, "HSE06-D3(BJ)": -0.72, "rev-vdW-DF2": -0.47, "RPBE": 0.41}, {"member": "β-Si₃N₄(0001) with 6.0 NH₂ and 6.0 NH per nm²", "note": "Its own record lists a doubt.", "r²SCAN+rVV10": -0.39, "HSE06-D3(BJ)": -0.58, "rev-vdW-DF2": -0.34, "RPBE": 0.41, "ωB97M-V on a cluster": -0.55}], "agreement": {"margin": 0.03, "all methods but RPBE and ωB97M-V on a cluster": {"on_each_member's_sign": {"agree": 3, "disagree": 0, "too_close_to_tell": 1}, "on_each_pair's_order": {"agree": 6, "disagree": 0}}, "all methods": {"on_each_member's_sign": {"agree": 0, "disagree": 3, "too_close_to_tell": 1}, "on_each_pair's_order": {"agree": 5, "disagree": 0, "too_close_to_tell": 1}}, "HSE06-D3(BJ) against r²SCAN+rVV10": {"on_each_member's_sign": {"agree": 3, "disagree": 0, "too_close_to_tell": 1}, "on_each_pair's_order": {"agree": 6, "disagree": 0}, "mean_difference": -0.26, "mean_absolute_difference_as_percent_of_the_mean_size": 41.1, "mean_absolute_difference_in_changes_between_members_as_percent_of_their_mean_size": 9.5}, "rev-vdW-DF2 against r²SCAN+rVV10": {"on_each_member's_sign": {"agree": 4, "disagree": 0}, "on_each_pair's_order": {"agree": 6, "disagree": 0}, "mean_difference": 0.0425, "mean_absolute_difference_as_percent_of_the_mean_size": 17.0, "mean_absolute_difference_in_changes_between_members_as_percent_of_their_mean_size": 21.3}, "RPBE against r²SCAN+rVV10": {"on_each_member's_sign": {"agree": 1, "disagree": 3}, "on_each_pair's_order": {"agree": 5, "disagree": 0, "too_close_to_tell": 1}, "mean_difference": 0.907, "mean_absolute_difference_as_percent_of_the_mean_size": 143.5, "mean_absolute_difference_in_changes_between_members_as_percent_of_their_mean_size": 55.9}, "ωB97M-V on a cluster against r²SCAN+rVV10": {"on_each_member's_sign": {"agree": 2, "disagree": 0}, "on_each_pair's_order": {"agree": 1, "disagree": 0}, "mean_difference": -0.155, "mean_absolute_difference_as_percent_of_the_mean_size": 44.3, "mean_absolute_difference_in_changes_between_members_as_percent_of_their_mean_size": 1.4}}}]}